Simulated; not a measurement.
{"series": "surface segregation, as the dopant changes (crystal: Si; face: (110); cover: Cl)", "what_changes": "the dopant", "about": "These values are gathered from the members' own records, and the series may have further members that aren't given here. A pair of members is compared in the methods that have both. The methods disagree on it if two put it in opposite orders, each by more than any stated margin, and it's otherwise too close to tell if one is within that margin. Signs are counted likewise. A percentage is null where the mean size is within the margin. Agreement between methods doesn't show that they're right.", "quantities": [{"quantity": "the segregation energy from a deep layer to the lowest site in the outermost layer of the atoms that it replaces, with any cover left in place, in eV", "methods_and_checks": ["Plane-wave PAW DFT on slabs in the DFT code, with no zero-point terms. The structures were relaxed with r²SCAN+rVV10, and any other method is a single point on those. This sort of step missed our check against measurements. Against 6 measured segregation enthalpies on Si(001) and Ge(001), r²SCAN+rVV10 was off by 0.29 eV on average (53% of their mean size), and too low in 4. On the same structures the error was 0.30 eV (53%) in HSE06-D3(BJ), 0.26 eV (47%) in rev-vdW-DF2, 0.28 eV (51%) in RPBE. Of 9 differences over 0.3 eV between those cases, r²SCAN+rVV10 had the right sign in 8, and was off by 0.39 eV (72%) on average. The references are all one laboratory's, from growth that may not have reached equilibrium, and no compound was checked. RPBE has no dispersion term, so can put a state that dispersion binds, as it does a large adsorbed molecule, far too high. The methods' agreement is therefore also counted without it. "], "members": [{"member": "Al", "note": "The program warned of one of its states in HSE06-D3(BJ).", "r²SCAN+rVV10": -0.56, "HSE06-D3(BJ)": -0.54, "rev-vdW-DF2": -0.55, "RPBE": -0.49}, {"member": "As", "note": "The program warned of one of its states in HSE06-D3(BJ).", "r²SCAN+rVV10": 0.34, "HSE06-D3(BJ)": 0.47, "rev-vdW-DF2": 0.25, "RPBE": 0.21}, {"member": "Bi", "note": "On a finer k-mesh, r²SCAN+rVV10 gives -0.14 eV. The program warned of one of its states in HSE06-D3(BJ).", "r²SCAN+rVV10": -0.22, "HSE06-D3(BJ)": -0.04, "rev-vdW-DF2": -0.32, "RPBE": -0.41}, {"member": "C", "r²SCAN+rVV10": -0.14, "HSE06-D3(BJ)": -0.21, "rev-vdW-DF2": -0.13, "RPBE": -0.21, "ωB97M-V": -0.11}, {"member": "Ga", "r²SCAN+rVV10": 0.1, "HSE06-D3(BJ)": 0.07, "rev-vdW-DF2": 0.07, "RPBE": 0.1}, {"member": "Ge", "r²SCAN+rVV10": 0.35, "HSE06-D3(BJ)": 0.4, "rev-vdW-DF2": 0.3, "RPBE": 0.34, "ωB97M-V": 0.37}, {"member": "In", "note": "The program warned of one of its states in HSE06-D3(BJ).", "r²SCAN+rVV10": -0.24, "HSE06-D3(BJ)": -0.22, "rev-vdW-DF2": -0.25, "RPBE": -0.31}, {"member": "N", "note": "Other bonds changed too, so its value isn't this step's."}, {"member": "P", "note": "The program warned of one of its states in HSE06-D3(BJ).", "r²SCAN+rVV10": 0.31, "HSE06-D3(BJ)": 0.42, "rev-vdW-DF2": 0.27, "RPBE": 0.21}, {"member": "Pb", "r²SCAN+rVV10": 0.28, "HSE06-D3(BJ)": 0.42, "rev-vdW-DF2": 0.2, "RPBE": 0.17, "ωB97M-V": 0.44}, {"member": "S", "note": "Other bonds changed too, so its value isn't this step's."}, {"member": "Sb", "note": "The program warned of one of its states in HSE06-D3(BJ).", "r²SCAN+rVV10": -0.02, "HSE06-D3(BJ)": 0.17, "rev-vdW-DF2": -0.11, "RPBE": -0.16}, {"member": "Sn", "r²SCAN+rVV10": 0.18, "HSE06-D3(BJ)": 0.27, "rev-vdW-DF2": 0.13, "RPBE": 0.13, "ωB97M-V": 0.26}, {"member": "Te", "r²SCAN+rVV10": -1.23, "HSE06-D3(BJ)": -1.18, "rev-vdW-DF2": -1.24, "RPBE": -1.33}], "agreement": {"margin": 0.03, "all methods but RPBE": {"on_each_member's_sign": {"agree": 11, "disagree": 1}, "on_each_pair's_order": {"agree": 56, "disagree": 5, "too_close_to_tell": 5}}, "all methods": {"on_each_member's_sign": {"agree": 11, "disagree": 1}, "on_each_pair's_order": {"agree": 55, "disagree": 5, "too_close_to_tell": 6}}, "HSE06-D3(BJ) against r²SCAN+rVV10": {"on_each_member's_sign": {"agree": 11, "disagree": 0, "too_close_to_tell": 1}, "on_each_pair's_order": {"agree": 57, "disagree": 2, "too_close_to_tell": 7}, "mean_difference": 0.0733, "mean_absolute_difference_as_percent_of_the_mean_size": 27.2, "mean_absolute_difference_in_changes_between_members_as_percent_of_their_mean_size": 19.3}, "rev-vdW-DF2 against r²SCAN+rVV10": {"on_each_member's_sign": {"agree": 11, "disagree": 0, "too_close_to_tell": 1}, "on_each_pair's_order": {"agree": 60, "disagree": 0, "too_close_to_tell": 6}, "mean_difference": -0.0442, "mean_absolute_difference_as_percent_of_the_mean_size": 14.4, "mean_absolute_difference_in_changes_between_members_as_percent_of_their_mean_size": 9.4}, "ωB97M-V against r²SCAN+rVV10": {"on_each_member's_sign": {"agree": 4, "disagree": 0}, "on_each_pair's_order": {"agree": 5, "disagree": 1}, "mean_difference": 0.0725, "mean_absolute_difference_as_percent_of_the_mean_size": 30.5, "mean_absolute_difference_in_changes_between_members_as_percent_of_their_mean_size": 29.9}, "RPBE against r²SCAN+rVV10": {"on_each_member's_sign": {"agree": 11, "disagree": 0, "too_close_to_tell": 1}, "on_each_pair's_order": {"agree": 61, "disagree": 0, "too_close_to_tell": 5}, "mean_difference": -0.075, "mean_absolute_difference_as_percent_of_the_mean_size": 26.2, "mean_absolute_difference_in_changes_between_members_as_percent_of_their_mean_size": 16.3}}}, {"quantity": "the segregation energy from a deep layer to the lowest site in the second outermost layer of the atoms that it replaces, with any cover left in place, in eV", "methods_and_checks": ["Plane-wave PAW DFT on slabs in the DFT code, with no zero-point terms. The structures were relaxed with r²SCAN+rVV10, and any other method is a single point on those. This sort of step missed our check against measurements. Against 6 measured segregation enthalpies on Si(001) and Ge(001), r²SCAN+rVV10 was off by 0.29 eV on average (53% of their mean size), and too low in 4. On the same structures the error was 0.30 eV (53%) in HSE06-D3(BJ), 0.26 eV (47%) in rev-vdW-DF2, 0.28 eV (51%) in RPBE. Of 9 differences over 0.3 eV between those cases, r²SCAN+rVV10 had the right sign in 8, and was off by 0.39 eV (72%) on average. The references are all one laboratory's, from growth that may not have reached equilibrium, and no compound was checked. RPBE has no dispersion term, so can put a state that dispersion binds, as it does a large adsorbed molecule, far too high. The methods' agreement is therefore also counted without it. "], "members": [{"member": "Al", "note": "The program warned of one of its states in HSE06-D3(BJ).", "r²SCAN+rVV10": 0.01, "HSE06-D3(BJ)": 0.09, "rev-vdW-DF2": -0.02, "RPBE": 0.04}, {"member": "As", "note": "The program warned of one of its states in HSE06-D3(BJ).", "r²SCAN+rVV10": 0.04, "HSE06-D3(BJ)": 0.09, "rev-vdW-DF2": 0.03, "RPBE": 0.09}, {"member": "Bi", "note": "On a finer k-mesh, r²SCAN+rVV10 gives 0.03 eV. The program warned of one of its states in HSE06-D3(BJ).", "r²SCAN+rVV10": -0.05, "HSE06-D3(BJ)": 0.11, "rev-vdW-DF2": -0.12, "RPBE": -0.16}, {"member": "C", "r²SCAN+rVV10": -0.74, "HSE06-D3(BJ)": -0.78, "rev-vdW-DF2": -0.69, "RPBE": -0.67, "ωB97M-V": -0.8}, {"member": "Ga", "note": "The program warned of one of its states in HSE06-D3(BJ).", "r²SCAN+rVV10": 0.02, "HSE06-D3(BJ)": 0.1, "rev-vdW-DF2": -0.01, "RPBE": 0.05}, {"member": "Ge", "r²SCAN+rVV10": -0.02, "HSE06-D3(BJ)": 0.04, "rev-vdW-DF2": -0.03, "RPBE": 0.02, "ωB97M-V": -0.03}, {"member": "In", "note": "The program warned of one of its states in HSE06-D3(BJ).", "r²SCAN+rVV10": -0.06, "HSE06-D3(BJ)": -0.01, "rev-vdW-DF2": -0.1, "RPBE": -0.08}, {"member": "N", "note": "Its own record lists a doubt. The program warned of one of its states in HSE06-D3(BJ).", "r²SCAN+rVV10": -0.74, "HSE06-D3(BJ)": -0.71, "rev-vdW-DF2": -0.8, "RPBE": -0.61}, {"member": "P", "note": "The program warned of one of its states in HSE06-D3(BJ).", "r²SCAN+rVV10": -0.1, "HSE06-D3(BJ)": -0.05, "rev-vdW-DF2": -0.1, "RPBE": -0.04}, {"member": "Pb", "r²SCAN+rVV10": -0.1, "HSE06-D3(BJ)": -0.02, "rev-vdW-DF2": -0.14, "RPBE": -0.1, "ωB97M-V": -0.09}, {"member": "S", "note": "Its own record lists a doubt.", "r²SCAN+rVV10": -0.12, "HSE06-D3(BJ)": -0.15, "rev-vdW-DF2": -0.23, "RPBE": -0.31}, {"member": "Sb", "note": "The program warned of one of its states in HSE06-D3(BJ).", "r²SCAN+rVV10": 0.08, "HSE06-D3(BJ)": 0.2, "rev-vdW-DF2": 0.04, "RPBE": 0.12}, {"member": "Sn", "r²SCAN+rVV10": -0.05, "HSE06-D3(BJ)": 0.02, "rev-vdW-DF2": -0.08, "RPBE": -0.04, "ωB97M-V": -0.05}, {"member": "Te", "r²SCAN+rVV10": -0.24, "HSE06-D3(BJ)": -0.21, "rev-vdW-DF2": -0.37, "RPBE": -0.44}], "agreement": {"margin": 0.03, "all methods but RPBE": {"on_each_member's_sign": {"agree": 6, "disagree": 1, "too_close_to_tell": 7}, "on_each_pair's_order": {"agree": 68, "disagree": 3, "too_close_to_tell": 20}}, "all methods": {"on_each_member's_sign": {"agree": 6, "disagree": 1, "too_close_to_tell": 7}, "on_each_pair's_order": {"agree": 68, "disagree": 7, "too_close_to_tell": 16}}, "HSE06-D3(BJ) against r²SCAN+rVV10": {"on_each_member's_sign": {"agree": 7, "disagree": 1, "too_close_to_tell": 6}, "on_each_pair's_order": {"agree": 74, "disagree": 0, "too_close_to_tell": 17}, "mean_difference": 0.0564, "mean_absolute_difference_as_percent_of_the_mean_size": 39.2, "mean_absolute_difference_in_changes_between_members_as_percent_of_their_mean_size": 22.9}, "rev-vdW-DF2 against r²SCAN+rVV10": {"on_each_member's_sign": {"agree": 10, "disagree": 0, "too_close_to_tell": 4}, "on_each_pair's_order": {"agree": 72, "disagree": 0, "too_close_to_tell": 19}, "mean_difference": -0.0393, "mean_absolute_difference_as_percent_of_the_mean_size": 27.4, "mean_absolute_difference_in_changes_between_members_as_percent_of_their_mean_size": 19.7}, "ωB97M-V against r²SCAN+rVV10": {"on_each_member's_sign": {"agree": 3, "disagree": 0, "too_close_to_tell": 1}, "on_each_pair's_order": {"agree": 5, "disagree": 0, "too_close_to_tell": 1}, "mean_difference": -0.015, "mean_absolute_difference_as_percent_of_the_mean_size": 8.8, "mean_absolute_difference_in_changes_between_members_as_percent_of_their_mean_size": 10.0}, "RPBE against r²SCAN+rVV10": {"on_each_member's_sign": {"agree": 11, "disagree": 0, "too_close_to_tell": 3}, "on_each_pair's_order": {"agree": 71, "disagree": 3, "too_close_to_tell": 17}, "mean_difference": -0.00429, "mean_absolute_difference_as_percent_of_the_mean_size": 41.4, "mean_absolute_difference_in_changes_between_members_as_percent_of_their_mean_size": 41.0}}}, {"quantity": "the segregation energy from a deep layer to a bare top site, whose covering atom goes to the gas as half a molecule, in eV", "methods_and_checks": ["Plane-wave PAW DFT on slabs in the DFT code, with no zero-point terms. The structures were relaxed with r²SCAN+rVV10, and any other method is a single point on those. This sort of step missed our check against measurements. Against 6 measured segregation enthalpies on Si(001) and Ge(001), r²SCAN+rVV10 was off by 0.29 eV on average (53% of their mean size), and too low in 4. On the same structures the error was 0.30 eV (53%) in HSE06-D3(BJ), 0.26 eV (47%) in rev-vdW-DF2, 0.28 eV (51%) in RPBE. Of 9 differences over 0.3 eV between those cases, r²SCAN+rVV10 had the right sign in 8, and was off by 0.39 eV (72%) on average. The references are all one laboratory's, from growth that may not have reached equilibrium, and no compound was checked. RPBE has no dispersion term, so can put a state that dispersion binds, as it does a large adsorbed molecule, far too high. The methods' agreement is therefore also counted without it. "], "members": [{"member": "Al", "r²SCAN+rVV10": 1.2, "HSE06-D3(BJ)": 0.97, "rev-vdW-DF2": 1.03, "RPBE": 0.56}, {"member": "As", "note": "The program warned of one of its states in HSE06-D3(BJ).", "r²SCAN+rVV10": 0.23, "HSE06-D3(BJ)": 0.21, "rev-vdW-DF2": 0.1, "RPBE": -0.44}, {"member": "Bi", "note": "On a finer k-mesh, r²SCAN+rVV10 gives -0.03 eV. The program warned of one of its states in HSE06-D3(BJ).", "r²SCAN+rVV10": -0.11, "HSE06-D3(BJ)": -0.11, "rev-vdW-DF2": -0.26, "RPBE": -0.73}, {"member": "Ga", "r²SCAN+rVV10": 1.12, "HSE06-D3(BJ)": 0.88, "rev-vdW-DF2": 0.98, "RPBE": 0.4}, {"member": "In", "note": "The program warned of one of its states in HSE06-D3(BJ).", "r²SCAN+rVV10": 0.98, "HSE06-D3(BJ)": 0.74, "rev-vdW-DF2": 0.83, "RPBE": 0.27}, {"member": "N", "note": "Its own record lists a doubt.", "r²SCAN+rVV10": -1.17, "HSE06-D3(BJ)": -1.25, "rev-vdW-DF2": -1.2, "RPBE": -1.83}, {"member": "P", "note": "The program warned of one of its states in HSE06-D3(BJ).", "r²SCAN+rVV10": 0.25, "HSE06-D3(BJ)": 0.21, "rev-vdW-DF2": 0.14, "RPBE": -0.46}, {"member": "S", "note": "Its own record lists a doubt. The program warned of one of its states in HSE06-D3(BJ).", "r²SCAN+rVV10": -0.28, "HSE06-D3(BJ)": -0.41, "rev-vdW-DF2": -0.22, "RPBE": -0.87}, {"member": "Sb", "note": "The program warned of one of its states in HSE06-D3(BJ).", "r²SCAN+rVV10": 0.23, "HSE06-D3(BJ)": 0.26, "rev-vdW-DF2": 0.05, "RPBE": -0.39}, {"member": "Te", "note": "The program warned of one of its states in HSE06-D3(BJ).", "r²SCAN+rVV10": -0.15, "HSE06-D3(BJ)": -0.2, "rev-vdW-DF2": -0.18, "RPBE": -0.68}], "agreement": {"margin": 0.03, "all methods but RPBE": {"on_each_member's_sign": {"agree": 10, "disagree": 0}, "on_each_pair's_order": {"agree": 40, "disagree": 4, "too_close_to_tell": 1}}, "all methods": {"on_each_member's_sign": {"agree": 7, "disagree": 3}, "on_each_pair's_order": {"agree": 40, "disagree": 4, "too_close_to_tell": 1}}, "HSE06-D3(BJ) against r²SCAN+rVV10": {"on_each_member's_sign": {"agree": 10, "disagree": 0}, "on_each_pair's_order": {"agree": 42, "disagree": 0, "too_close_to_tell": 3}, "mean_difference": -0.1, "mean_absolute_difference_as_percent_of_the_mean_size": 18.5, "mean_absolute_difference_in_changes_between_members_as_percent_of_their_mean_size": 14.4}, "rev-vdW-DF2 against r²SCAN+rVV10": {"on_each_member's_sign": {"agree": 10, "disagree": 0}, "on_each_pair's_order": {"agree": 40, "disagree": 2, "too_close_to_tell": 3}, "mean_difference": -0.103, "mean_absolute_difference_as_percent_of_the_mean_size": 20.1, "mean_absolute_difference_in_changes_between_members_as_percent_of_their_mean_size": 10.2}, "RPBE against r²SCAN+rVV10": {"on_each_member's_sign": {"agree": 7, "disagree": 3}, "on_each_pair's_order": {"agree": 41, "disagree": 1, "too_close_to_tell": 3}, "mean_difference": -0.647, "mean_absolute_difference_as_percent_of_the_mean_size": 113.1, "mean_absolute_difference_in_changes_between_members_as_percent_of_their_mean_size": 8.4}}}]}